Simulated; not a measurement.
{"film": "amorphous In–Ga–Zn oxide (In:Ga:Zn = 1:2:1)", "defect": "one added O", "series": "Added O atoms in amorphous In–Ga–Zn oxide (In:Ga:Zn = 1:2:1), from site to site", "method": "Plane-wave PAW DFT in our DFT code, at the one k-point (¼, ¼, ¼) and at the film's own fixed lattice. r²SCAN found the structures, with the middle of a smooth cutoff at 330 eV in the searches and then at 540 eV. HSE06, DD-PBE0 and HISS are single points at those structures, at 510 eV. DD-PBE0 has 1/ε∞ = 0.287 of exact exchange, by the film's calculated ε∞, and HISS is a double range-separated hybrid. An even number of electrons was relaxed without spin, and then tested for a lower magnetic state in r²SCAN, but in the hybrids only at a peroxide's saddles with a narrow gap. \"HSE06, relaxed\" is no single point, but has each structure converged again in HSE06. At each charge DFT relaxed starting structures about the site. Where a first round of those gave a form of the wanted sort, with an even number of electrons, a learned potential proposed more. The lowest form of that sort was taken, which needn't be the lowest in the cell. Where hops were searched, it then settled, step by step, into any lower minimum that it reaches with its charge kept, either over less than 0.2 eV or, if that minimum is no hop away, by a way no higher than its lowest hop. The film wasn't annealed about it. At −2 the added O is an oxide ion like the rest, and is taken to be the one that is left over when all O are matched to the perfect film's sites by the least movement. At 0 two O are bonded, as a peroxide. The first starts lay within about 3.5 Å of the chosen O, and were followed wherever they relaxed to. The charge −1, which has one hole within 4.2 Å of the added O, was searched from their forms. A single hole counts as trapped if two atoms have at least 0.45 of its spin in r²SCAN, by Hirshfeld's moments. r²SCAN tends to spread a hole, and to distort the film too little about it. It may find none where a hybrid would, and the hybrids' single points may bind one too weakly. That, or a missed form, would make the correlation energy U too low. So a hole was also relaxed in HSE06 directly, with the metals pushed back from one O near the defect, and the spin set there. It began from r²SCAN's lowest minimum, or from the form with no hole, and r²SCAN's starts may include its result. In \"HSE06, relaxed\", levels and comparisons between sites take the lower of the two forms, unless that hole went over 4.2 Å away. Where it's over 0.1 eV the lower, those comparisons leave out the other methods' values that involve this charge, as a film's means always do. They leave out those values in every method where HSE06's hole didn't stay at the defect, and r²SCAN's lies over 0.2 eV above one that spread or went elsewhere. A formation energy has the Fermi level at the same method's conduction edge, counts O from ½O₂ at rest, and has Kumagai and Oba's correction for a charge's images. A level (q/q′) is the Fermi level at which those charges' lowest forms tie. Unless they say otherwise, levels are counted from the same method's conduction edge in the perfect cell, with its atoms at rest, so a positive one is in the band. The valence edge is that cell's highest filled level, and a level under it means that the holes would rather be in the band. Two charges' forms may lie at different places, and what is calculated from both then includes the energy of that move. The edges are from a 2×2×2 mesh through Γ. Electrons that spread over more than a quarter of the atoms are the band's, and give no value. Atoms' charges and spins, lengths and harmonic wavenumbers are r²SCAN's, the last with all but the defect's own atoms held. A free energy adds the ideal gases, those atoms' modes and an O₂'s spin states, less the chosen O's three modes for each O of the film that those atoms include or replace, and no other change in the film's vibrations or edges. To see whether the glass itself had relaxed, each of r²SCAN's forms was undone and relaxed, which can miss a gain. A form one hop away wasn't, and may include one. It's the end of a hop that was recorded, and others may end lower. In, Ga and Zn count as bonded to O, F or N within 2.65, 2.35 and 2.5 Å, and to Cl within 0.35 more. Two anions are bonded within 2.1 Å, or 2.3 with Cl. A metal's count of O leaves out an added O₂. Its bond to O is broken or made if it passes that length by 0.15 Å on both sides. Coordinates are in Å from the middle of the defect's anions, or from the O that has most of a lone hole, as are a form's distances to the chosen site and to other forms. The film's change leaves out any atom that is added or taken out, with its bonds.", "film's_making": "The film is modelled by 8 cubic, periodic and stoichiometric cells of 171 atoms, with no surface and no hydrogen of their own. A learned potential cooled each from a melt, at 10 K/ps from 1,900 to 700 K, at no pressure. r²SCAN relaxed the cells to zero pressure, though a cube keeps a shear stress of about 1 GPa, and aged them: it put a vacancy (neutral, and +2) or a proton at each O, or a hydride beside each metal atom, relaxed, undid that and relaxed again, and kept any form that was over 0.04 eV lower with no O–O or metal–metal bond. A wider search can still find lower ones. A sputtered or ALD film isn't made so, and its structure may differ.", "known_errors": "At 30 sites of ten such defects in three compositions, r²SCAN's search was repeated with up to twice the starts and other random shakes. Of their 55 forms, 51 kept their energy within 0.05 eV. The other four differed by 0.3 to 0.5 eV (20 to 35% of r²SCAN's mean gap), two each way, so a search can miss a lower form. In cells four times as large, relaxed again in r²SCAN at the lower cutoff and with no new search, 55 formation energies moved by 0.13 eV, and 39 levels by 0.12 (root mean squares; both about 9% of that gap). Those of charged added O, of two holes and of two trapped electrons moved by up to 0.5. At the same structures, 16 r²SCAN levels differed in VASP by 0.04 eV, and 47 formation energies by 0.08 (root mean squares; 3 and 6% of that gap). From each method's conduction edge, 27 two-electron levels of added O, and of N, F or Cl in an O's place, lay on average 0.60 eV higher in r²SCAN than in the RPA with G₀W₀'s edge, and 0.42 higher in HSE06 (20 and 14% of G₀W₀'s gap). DD-PBE0's and HISS's differed from the RPA's by 2 and 4% of it (root mean squares).", "lab_check": "No energy or level of this defect in an amorphous film was compared with a measurement, so those and their trends with composition are unchecked. We found no sound measured energy of a peroxide of In, Ga or Zn. In crystals, the enthalpies of making Li₂O₂, SrO₂ and BaO₂ from their metals' oxides and O₂ were compared with measured ones, at 298 K and with r²SCAN's harmonic modes. HSE06's were too high by 0.29 eV for each added O (a root mean square; 49% of their size), which misses our bar of 0.2 eV, DD-PBE0's by 49%, HISS's by 41% and r²SCAN's by 27%. HSE06's changes between metals were off by 17% of the measured changes, within our bar of 50%. HSE06's gap of amorphous InGaZnO₄ is 21% under measured ones, and DD-PBE0's and HISS's are 8 to 9% over.", "cell": {"atoms": "In18 Ga36 Zn18 O99", "side_Å": 13.02, "film's_density_g/cm³": 5.66}, "site": "cell 6, site 138, an O that was chosen at random, apart from its cell's others", "cell's_gap_eV": {"r²SCAN": 1.63, "HSE06": 2.75, "DD-PBE0": 3.81, "HISS": 3.72, "HSE06, relaxed": 2.82}, "calculated_static_permittivity_in_the_correction": 12.2, "charges": [{"charge": "0", "starting_structures": "51", "it_is": "a peroxide ion", "bonds": ["O–O at 1.493 Å"], "its_anions": [{"atom": "O", "its_metals_(and_how_many_O_each_has)": "Ga at 1.93 Å (4 O), Zn at 2.11 Å (4 O)", "Bader_charge_e": -0.71}, {"atom": "O", "its_metals_(and_how_many_O_each_has)": "Ga at 1.93 Å (4 O), In at 2.23 Å (5 O)", "Bader_charge_e": -0.71}], "from_the_chosen_site_Å": 3.24, "film's_change": {"furthest_move": "O by 0.72 Å", "move_over_0.5_Å": "1 O", "bonds_broken": "1 Ga–O"}, "atoms_within_3.5_Å_xyz": "O 0.73 -0.04 0.15; O -0.73 0.04 -0.15; Ga -0.68 -1.39 -1.45; Ga 0.74 -0.97 1.83; Zn 1.25 0.89 -1.67; In -1.25 2.19 -0.37; O -0.13 -2.83 -0.50; O 0.45 -0.77 -2.76; O 0.54 2.81 0.51; O -0.95 -1.60 2.24; O -0.16 2.03 -2.19; O 1.38 0.38 2.91; O 2.58 -1.96 -0.70; O -3.05 1.25 -0.89; In 1.93 2.08 1.93", "its_own_atoms'_wavenumbers_cm⁻¹": [863, 501, 482, 342, 247, 224], "formation_energy_eV": {"r²SCAN": 0.99, "HSE06": 1.19, "DD-PBE0": 1.19, "HISS": 1.17, "HSE06, relaxed": 1.18}, "to_add_for_a_free_energy_eV": {"against": "0.2 bar of O₂"}}, {"charge": "−1", "starting_structures": "8, of which 5 trapped their charge on other atoms and 1 shared their charge with a band, or had no bond to hold it", "its_anions": [{"atom": "O", "its_metals_(and_how_many_O_each_has)": "Ga at 1.91 Å (5 O), Ga at 1.91 Å (5 O), Ga at 2.05 Å (6 O)", "Bader_charge_e": -1.13, "spin": 0.33}], "atoms_with_at_least_0.1_of_the_hole's_spin": [{"atom": "O", "its_metals_(and_how_many_O_each_has)": "Zn at 1.95 Å (4 O), Ga at 1.96 Å (5 O), Ga at 2.12 Å (5 O)", "Bader_charge_e": -0.96, "spin": 0.57, "is_the_defect's_own_atom": false}, {"atom": "O", "its_metals_(and_how_many_O_each_has)": "Ga at 1.91 Å (5 O), Ga at 1.91 Å (5 O), Ga at 2.05 Å (6 O)", "Bader_charge_e": -1.13, "spin": 0.33, "from_the_first_Å": 2.26, "is_the_defect's_own_atom": true}], "from_the_chosen_site_Å": 6.52, "film's_change": {"furthest_move": "Zn by 1.00 Å", "move_over_0.5_Å": "1 Zn, 1 O and 1 In", "bonds_broken": "2 In–O, 1 Ga–O and 2 Zn–O", "bonds_made": "2 In–O and 2 Zn–O"}, "atoms_within_3.5_Å_xyz": "O 0.00 0.00 0.00; Ga 1.85 -0.20 -0.40; Ga -0.89 1.42 -0.92; Ga 0.32 -0.20 2.02; O 0.97 1.36 -1.53; O 1.89 -1.19 1.27; O -0.58 -1.89 2.01; O -2.68 0.87 -0.46; O -1.11 1.12 2.39; O 1.45 1.57 2.08; O -0.72 3.00 0.03; O 2.21 -0.98 -2.03; Ga -0.10 2.68 1.72; Zn -2.85 0.96 1.48; O -2.38 -2.33 -0.41; Zn 1.35 0.39 -3.18; O 3.41 0.68 0.02", "formation_energy_eV": {"r²SCAN": 0.06, "HSE06": 0.19, "DD-PBE0": -0.27, "HISS": -0.19, "HSE06, relaxed": 0.14}, "of_which_the_images'_correction_in_r²SCAN_eV": 0.1, "the_hole_as_it_relaxed_in_HSE06_directly,_with_that_method's_lengths_and_spins": {"its_anions": [{"atom": "O", "its_metals_(and_how_many_O_each_has)": "Ga at 1.85 Å (4 O), Ga at 1.90 Å (5 O), Ga at 2.02 Å (6 O)", "spin": 0.15}], "atoms_with_at_least_0.1_of_the_hole's_spin": [{"atom": "O", "its_metals_(and_how_many_O_each_has)": "Zn at 1.94 Å (4 O), Ga at 1.96 Å (5 O)", "spin": 0.78, "is_the_defect's_own_atom": false}, {"atom": "O", "its_metals_(and_how_many_O_each_has)": "Ga at 1.85 Å (4 O), Ga at 1.90 Å (5 O), Ga at 2.02 Å (6 O)", "spin": 0.15, "from_the_first_Å": 2.36, "is_the_defect's_own_atom": true}], "from_the_chosen_site_Å": 6.5, "from_the_other_charges'_forms_Å": {"0": 8.9, "−2": 0.3}, "film's_change": {"furthest_move": "O by 1.21 Å", "move_over_0.5_Å": "1 O, 1 Zn and 1 In", "bonds_broken": "2 In–O, 1 Ga–O and 2 Zn–O", "bonds_made": "2 In–O and 2 Zn–O"}, "formation_energy_eV": {"HSE06, relaxed": 0.14}}}, {"charge": "−2", "starting_structures": "39", "it_is": "an oxide ion", "its_anions": [{"atom": "O", "its_metals_(and_how_many_O_each_has)": "Ga at 1.88 Å (6 O), Ga at 1.90 Å (5 O), Ga at 1.91 Å (5 O)", "Bader_charge_e": -1.32}], "from_the_chosen_site_Å": 6.44, "film's_change": {"furthest_move": "O by 1.04 Å", "move_over_0.5_Å": "2 O, 1 Zn and 1 In", "bonds_broken": "2 In–O, 1 Ga–O and 2 Zn–O", "bonds_made": "2 In–O and 2 Zn–O"}, "atoms_within_3.5_Å_xyz": "O 0.00 0.00 0.00; Ga 0.35 -0.28 1.83; Ga 1.78 -0.05 -0.66; Ga -0.72 1.36 -1.12; O 1.03 1.36 -1.82; O 1.95 -1.23 1.08; O -1.07 1.13 2.28; O -2.58 0.86 -0.67; O -0.54 -1.99 1.96; O 1.52 1.58 1.92; O -0.64 2.98 -0.17; Ga -0.05 2.65 1.54; Zn -2.74 0.95 1.25; O 2.27 -0.98 -2.21; O -2.30 -2.35 -0.60; Ga -2.16 -2.34 1.26; O 3.43 0.68 -0.15", "its_own_atoms'_wavenumbers_cm⁻¹": [673, 527, 310], "formation_energy_eV": {"r²SCAN": -0.87, "HSE06": -1.09, "DD-PBE0": -2.0, "HISS": -1.9, "HSE06, relaxed": -1.15}, "of_which_the_images'_correction_in_r²SCAN_eV": 0.43, "to_add_for_a_free_energy_eV": {"against": "0.2 bar of O₂", "100 °C": 0.4}}], "between_the_charges'_forms_in_r²SCAN_Å": {"0 and −1": 8.7, "0 and −2": 8.6, "−1 and −2": 0.2}, "levels_from_the_conduction_edge_eV": {"(0/−2)": {"r²SCAN": -0.93, "HSE06": -1.14, "DD-PBE0": -1.6, "HISS": -1.54, "HSE06, relaxed": -1.17}, "(0/−1)": {"r²SCAN": -0.93, "HSE06": -1.01, "DD-PBE0": -1.46, "HISS": -1.37, "HSE06, relaxed": -1.04}, "(−1/−2)": {"r²SCAN": -0.93, "HSE06": -1.28, "DD-PBE0": -1.73, "HISS": -1.71, "HSE06, relaxed": -1.3}}, "those_levels_over_the_valence_edge_eV": {"(0/−2)": {"r²SCAN": 0.7, "HSE06": 1.6, "DD-PBE0": 2.22, "HISS": 2.18, "HSE06, relaxed": 1.65}, "(0/−1)": {"r²SCAN": 0.7, "HSE06": 1.74, "DD-PBE0": 2.35, "HISS": 2.35, "HSE06, relaxed": 1.79}, "(−1/−2)": {"r²SCAN": 0.7, "HSE06": 1.47, "DD-PBE0": 2.08, "HISS": 2.01, "HSE06, relaxed": 1.52}}, "correlation_energy_U,_the_second_electron's_level_less_the_first's_eV": {"r²SCAN": 0.0, "HSE06": -0.27, "DD-PBE0": -0.27, "HISS": -0.35, "HSE06, relaxed": -0.26}, "stablest_of_these_charges_at_the_conduction_edge,_before_any_hop": {"r²SCAN": "−2", "HSE06": "−2", "DD-PBE0": "−2", "HISS": "−2", "HSE06, relaxed": "−2"}, "those_methods_agree_on_it": true, "repeats": [{"method": "Exact exchange with RPA correlation in our DFT code, on r²SCAN's orbitals, with a screening cutoff of 200 eV and at the same k-point and structures. The program warns of so coarse a mesh, but in one InGaZnO₄ cell a 2×2×2 one moved a level and two barriers of vacancies or H by under 0.01 eV (about 1% of a barrier). The gap and the edge are G₀W₀'s, on r²SCAN, with a 2×2×2 mesh and a screening cutoff of 100 eV, and the images' correction is r²SCAN's.", "cell's_gap_eV": 3.23, "level_(0/−2)_from_the_conduction_edge_eV": -1.59}], "note_on_the_runs": "A run of rough relaxations has up to four, with the time of all and the steps of the longest.", "run_times": ["rough r²SCAN relaxations of a search, in our DFT code, 35 runs (171 to 172 atoms): 208 to 2,362 s each on 4 vCPUs (AMD EPYC, Intel Xeon).", "relaxations with a learned potential, and not DFT, 2 runs (172 atoms): 5 to 9 s each on one shared H100.", "r²SCAN relaxation and single point, in our DFT code, 6 runs (171 to 172 atoms): 258 to 855 s each on 8 vCPUs (AMD EPYC, Intel Xeon).", "single points in HSE06, DD-PBE0, HISS, with the search for lower states, in our DFT code, 3 runs (172 atoms): 43 to 155 s each on one H100.", "HSE06 relaxation and single point, in our DFT code, 4 runs (172 atoms): 23 to 68 s each on one H100.", "r²SCAN force constants by finite differences, in our DFT code, 3 runs (171 to 172 atoms): 299 to 793 s each on 8 vCPUs (AMD EPYC, Intel Xeon).", "the molecule O₂ in each method, in our DFT code (2 atoms): 88 s on one H200.", "single point with r²SCAN, then GW, in our DFT code (171 atoms): 42 s on one H100.", "single point with r²SCAN, then the RPA, in our DFT code, 2 runs (172 atoms): 101 to 111 s each on one H100.", "rough r²SCAN relaxations of a search, in our DFT code (171 atoms): 49 s on 8 vCPUs (AMD EPYC).", "single points in HSE06, DD-PBE0, HISS, with the search for lower states, in our DFT code (171 atoms): 40 s on one H200.", "HSE06 relaxation and single point, in our DFT code (171 atoms): 26 s on one H200.", "single points in r²SCAN, HSE06, DD-PBE0, HISS, with the search for lower states, in our DFT code (171 atoms): 139 s on one H200.", "single points in HSE06, with the search for lower states, in our DFT code (171 atoms): 38 s on one H200."]}